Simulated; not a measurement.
{"formula": "BaSiO3", "space_group": "R-3m", "property": "point defect", "of": {"defect": "Al on Si's site", "site": ["Si", "6c", 0, 0, 0.3806]}, "method": {"name": "r²SCAN supercell at one k-point, searched from several starting structures in PBEsol, relaxed in VASP, given its energies by single points in our DFT code, corrected for its size, and set against HSE06's band edges", "program": "VASP 6.6.1 for the supercells' structures, with our DFT code for their energies, our DFT code for the band edges and the permittivity, and pydefect 0.10.1 for the correction", "known_error": "Twenty-four acceptors' levels were 0.26 eV from measured ones on average, and mostly too deep, and localised holes were up to 0.8 eV too deep; formation energies were 0.5 eV off for Schottky and Frenkel pairs, nearly all in halides, and a like calculation of neutral oxygen vacancies was 0.8 eV off. All those tests but the oxygen vacancies' had VASP's energies for the supercells, and not our DFT code's. The cells weren't relaxed again in our DFT code, which would usually change the energies only slightly. A capture's relaxation and emission peak are more sensitive to that."}, "notes": ["The remaining notes are on the crystal's structure and ground state.", "A real form can lie above another if it is made at high pressure or temperature. DFT can also misrank two forms, as r²SCAN puts rutile above anatase, and hcp Co above bcc.", "The gap in r²SCAN is typically 20 to 30% too narrow, by our tests."], "caution": "Some of these results are doubtful; see the notes after them.", "values": {"host_band_gap_eV": 5.31, "stable_charges": [0, -1], "further_charges_may_be_stable": true, "transition_levels": [{"charges": "0/-1", "above_valence_band_eV": 0.99, "below_conduction_band_eV": 4.32, "kind": "hole localised at the defect"}], "formation_energy_with_fermi_level_at_valence_band_top_eV": {"+1": null, "0": -0.28, "-1": 0.71}, "formation_energy_with_fermi_level_in_mid_gap_eV": -1.94, "growth_for_these_energies": {"favours_the_defect": "most", "chemical_potentials_from_elements_at_0_K_eV": {"Al": -6.9, "Si": -7.19}, "in_equilibrium_with": ["the phases into which the crystal would decompose, in its place", "O₂ gas at 1000 K and 1 bar", "solid Ba₂SiO₄ from the Materials Project", "solid Ba₂Si₃O₈ from the Materials Project", "solid BaAl₂Si₂O₈ from the Materials Project"]}, "unpaired_electrons": {"0": 1, "-1": 0}, "capture_of_a_carrier": {"charge_before": 0, "captures": "electron", "zero_phonon_line_eV": 4.32, "relaxation_energy_eV": 1.41, "mean_phonon_energy_meV": 75, "huang_rhys_factor": 18.7, "classical_barrier_to_nonradiative_capture_eV": 1.5, "emission_peak_if_radiative_eV": 2.91, "emission_width_at_300_K_eV": 0.81}}, "structure": {"cell": {"a": 5.552, "c": 19.967}, "sites": [["Ba", "3a", 0, 0, 0], ["Ba", "6c", 0, 0, 0.2135], ["Si", "3b", 0, 0, 0.5], ["Si", "6c", 0, 0, 0.3806], ["O", "9e", 0.5, 0, 0], ["O", "18h", 0.1413, 0.8587, 0.5583]], "relaxed_in": "r²SCAN", "starting_structure": "a calculated one from the Materials Project"}, "ground_state": {"method": "r²SCAN", "program": "our DFT code", "energy_above_hull_meV_per_atom": 256, "magnetic_order": "none"}, "notes_on_the_results": {"notes": ["Its formation energy is below zero at every Fermi level, so either the crystal takes up this defect in bulk, or a competing phase that would limit it isn't listed.", "Charges from +1 to −1 were calculated, in a supercell of 90 atoms whose images lie 10.8 Å apart. There, at one mean-value k-point, away from Γ, VASP relaxed ten defect structures with PBEsol, and then, with r²SCAN, the best at each charge that the defect held. A relaxation stops, often at its first step in the second functional, once it is predicted to gain under 4 meV more in the first or 8 meV in the second, and that gain is counted. One that runs out of steps may have up to 50 meV left. The size correction (after Kumagai and Oba) uses a static permittivity of 17 to 27 by axis. Of two sites it is on the one that is lowest at a charge of −1, by 1.32 eV in PBEsol. Its other charges were started only there, and on another site its levels may differ.", "Aligned by the mean electrostatic potential, HSE06's valence-band top lies 0.88 eV below r²SCAN's, and its conduction-band bottom 0.17 eV above r²SCAN's, whose gap is 4.26 eV with the supercell's settings. Unless it is said below, a deep level stays put while those edges move, so its depth changes by that edge's shift.", "The formation energies and levels are from single points in our DFT code with r²SCAN, at the same k-point, on the structures that VASP relaxed: the perfect cell's and the defect's at charges of +1, 0 and −1, and also as the trapped hole distorts it. The elements' energies are our DFT code's too, as the chemical potentials are. The structures, the spins, the orbitals that decide which states count and the relaxation that follows a capture are VASP's. So are r²SCAN's own gap and band edges above, and the energy by which the perfect crystal traps a carrier, which therefore compares only roughly with the energies here.", "At the level (0/−1) the hole is localised on a pair of O that were 2.43 Å apart. Its energy is taken from the orbital that it empties, in the distorted cell with that orbital filled, since r²SCAN would spread it out, and moves with the valence-band top from r²SCAN to HSE06. It isn't known whether the defect can turn positive, since no starting structure put a second hole into the first one's distortion.", "At a charge of −1, it has 6 O at 1.93 to 1.96 Å, where Si had 6 O at 1.83 to 1.86 Å. At a charge of 0 the defect has the localised hole. It is shared by two O, which close from 2.43 to 2.17 Å and hold 45% of its orbital each.", "At a charge of +1 it or the atoms near it can rearrange, but the best such structure that was found didn't come out stable: it has 6 O at 1.83 to 1.97 Å, where Si had 6 O at 1.83 to 1.86 Å, and two O have formed a bond of 1.55 Å.", "These energies put the crystal 236 meV per atom above its competing phases of other formulas, so it is taken as level with them, which narrows the chemical potentials' range or fixes them.", "At a charge of 0 the defect can capture an electron from the conduction-band bottom, which frees 4.32 eV. The atoms then move, by 2.3 amu^½ Å in mass-weighted distance, and give 1.41 eV to phonons, so the emission peaks at 2.91 eV. Of that relaxation, 0.41 eV is the correction for the cell's size, mostly for the ions' polarisation beyond it. The motion and its forces are only those within the cell. By the forces that set off that motion, the phonons' mean energy is 75 meV, and so the Huang–Rhys factor is 19. That makes the band 0.77 eV wide at half its height in the cold, and 0.81 eV at 300 K. The two states' parabolas cross 1.5 eV up, which is the classical barrier to capture without light. Any error in HSE06's gap passes into these energies. Stiff modes rule the phonons' mean energy, so the Huang–Rhys factor is a lower bound. The electron is taken from its band's edge, though by this method it first traps itself in this crystal, by 1.12 eV, which would lower the zero-phonon line by as much. In our tests in GaN, this method's emission peaks were 0.15 to 0.9 eV too low.", "By this method a hole also traps itself in the perfect crystal, by 0.56 eV, so no more than the rest of its depth binds it to the defect.", "O₂ is taken as no richer than at 1000 K and 1 bar, and all else is at 0 K. With the Fermi level less than 4.60 eV below the conduction-band bottom its energy is below zero, so it would form until it had pushed the Fermi level back. No growth is in equilibrium with so unstable a crystal. Its own atoms' chemical potentials are on average 0.24 eV higher than those that are used, and one element's may be many times that, which would shift the formation energies, but not the levels.", "Only the nearest neighbours are listed, so longer bonds may be left out. HSE06 often makes so wide a gap too narrow, by a few tenths of an eV or, in the widest, by over 2 eV, so levels may lie further from one edge or both than is given, and one just inside the true gap may be missed. The edges' error also passes into the formation energies of charged states, and of those with a shallow or localised carrier.", "With two or more holes, this defect may have a lower structure than the search found, since two O atoms can then bond, and not every pair was tried. So the values that this is likeliest to change aren't given, and the others are for the structures that were found.", "The remaining notes are on the crystal's structure and ground state.", "The crystal lies 256 meV per atom above another structure of this formula, one from the Materials Project in space group C2/c."]}, "run_times": {"this_property": ["Our DFT code, r²SCAN single point (15 atoms, 4×4×4 k-mesh): 9 s on 4 vCPUs (AMD EPYC).", "Our DFT code, HSE06 single point with band energies (15 atoms, 36 k-points, bands at 1 k-point): 25 s on 16 vCPUs (AMD EPYC).", "Our DFT code, r²SCAN single point with band energies (15 atoms, 128 k-points, bands at 4 k-points): 8 s on 4 vCPUs (AMD EPYC).", "Our DFT code, r²SCAN DFPT Γ-point phonons, permittivity and Born charges with their ground state (15 atoms, 4×4×4 k-mesh, further k-points of its own for the field's response): 27 s on 16 vCPUs (AMD EPYC).", "pydefect, finite-size charge corrections, 15 runs: 2 to 3 s each on 4 vCPUs, summing to 42 s.", "Our DFT code, r²SCAN single point, 5 runs (90 atoms, 1 k-point): from 28 s to 56 s (spin-polarised) on 4 vCPUs (Intel Xeon), summing to 2.9 min.", "Our DFT code, r²SCAN single point with band energies (15 atoms, 128 k-points, bands at 16 k-points): 21 s on 4 vCPUs (Intel Xeon).", "Its runs, timed or not, include those on the perfect crystal, and any on an element, but not those behind its hull of competing phases."]}}